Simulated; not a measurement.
{"formula": "RbYPo2", "space_group": "R-3m", "property": "refractive index and optical absorption", "method": {"name": "r²SCAN with spin–orbit coupling, by independent particles, with the shift that would give HSE06's gap without the coupling, and without excitons, local fields or phonons", "program": "dft", "known_error": "In our tests it missed 15 measured gaps of compounds of Tl, Pb or Bi by 0.4 eV on average, mostly too low, and eight refractive indices were 4% too high."}, "notes": ["Each transition is smeared by 0.1 eV, which limits how well an onset is placed.", "The remaining notes are on the crystal's structure and ground state.", "Nearly all the compounds of Po from which the hull is built are copies of like elements' compounds, so a missing competing phase is likelier than usual.", "Without spin–orbit coupling, the gap in r²SCAN+rVV10 of a compound of Pb, Bi or Po can be far wider than the real one, as it is in PbTe and Bi₂Te₃.", "With spin–orbit coupling a gap in r²SCAN+rVV10 is usually too narrow, so it needn't be nearer the real one than the gap without."], "values": {"refractive_index_at_long_wavelengths": 2.74, "electronic_permittivity": 7.5, "refractive_index_at_589_nm": 3.61, "refractive_index_at_589_nm_by_polarisation": {"across c": 3.83, "along c": 3.17}, "birefringence_at_long_wavelengths": 0.246, "birefringence_at_589_nm": 0.66, "abbe_number": null, "onset_of_direct_absorption_at_1_per_μm_eV": 1.68, "onset_above_band_gap_eV": 0.75, "onset_of_direct_absorption_at_10_per_μm_eV": 1.94, "direct_absorption_at_589_nm_per_μm": 26, "efficiency_of_an_ideal_solar_cell_0.5_μm_thick_by_direct_absorption_percent": 13.6}, "structure": {"cell": {"a": 4.586, "c": 25.856}, "sites": [["Rb", "3a", 0, 0, 0], ["Y", "3b", 0, 0, 0.5], ["Po", "6c", 0, 0, 0.2349]], "relaxed_in": "r²SCAN+rVV10", "starting_structure": "a guess, made by putting other elements into another crystal's structure, with its cell estimated from like compounds, by learned potentials and a fit to DFT's volumes"}, "ground_state": {"method": "r²SCAN+rVV10", "program": "dft", "energy_above_hull_meV_per_atom": 0, "magnetic_order": "none"}, "notes_on_the_results": {"notes": ["Every transition is moved up by 0.17 eV, which without the coupling would make the least direct gap 2.34 eV, as in HSE06. The coupling narrows r²SCAN's least direct gap by 0.80 eV, to 1.36 eV, which the shift makes 1.53 eV. It narrows r²SCAN's band gap by 0.79 eV, and the same change turns the 1.72 eV in HSE06 into 0.93 eV.", "Some polarisation reaches 1 per μm at 1.66 eV, and at 1.84 eV all of them do, a spread of 0.18 eV. By axis, it is first reached at 1.66 eV across c and 1.84 eV along c.", "Up to 9 eV, the mean ε₂, smoothed by 0.1 eV, has peaks of 8.7 at 2.2 eV and 8.6 at 5.0 eV.", "Light of 589 nm lies above the direct gap, so the index there is the real part of a complex one, which we haven't tested and which can change fast with the wavelength. The mean index doesn't rise from 656 nm to 486, where it is 3.70 and 2.54, so it has no Abbe number.", "Sunlight (AM1.5G) offers 51.9 mA/cm² above the band gap of 0.93 eV, of which a film 500 nm thick on a mirror, with no reflection at its front, absorbs 23.9 by direct transitions. With only the radiative loss of a perfect absorber with that gap, a film's efficiency would be 13.6%. With so indirect a gap a real film also absorbs with a phonon's help, as silicon does, and could be far more efficient.", "Without the coupling, by the same functional and shift, absorption would reach 1 per μm at 2.39 eV, which is 0.67 eV above its band gap of 1.72 eV; the spread between polarisations would be 0.16 eV; the index at 589 nm would be 3.16; a film's efficiency would be 10.0%."]}, "run_times": {"this_property": ["r²SCAN single point, 2 runs (4 atoms): 4 s (64 k-points) and 10 s (256 k-points) on 4 vCPUs (Intel Xeon).", "r²SCAN single point with band energies, 2 runs (4 atoms, 64 k-points): 7 s (bands at 14 k-points) and 10 s (bands at 48 k-points) on 4 vCPUs (Intel Xeon).", "HSE06 single point with band energies (4 atoms, 108 k-points, bands at 2 k-points): 32 s on 16 vCPUs (Intel Xeon).", "r²SCAN+SOC single point with band energies (4 atoms, 64 k-points, with a search for the band edges over many further k-points): 26 s on 16 vCPUs (AMD EPYC).", "r²SCAN+SOC single point with independent-particle optics (4 atoms, 196 k-points, 12,544-point k-mesh for the optics, 64 empty bands): 27 min on 16 vCPUs (AMD EPYC).", "r²SCAN single point with independent-particle optics (4 atoms, 196 k-points, 12,544-point k-mesh for the optics, 32 empty bands): 2.0 min on 16 vCPUs (Intel Xeon).", "r²SCAN single point with independent-particle optics (4 atoms, 108 k-points, 32 empty bands, k·p interpolation between the k-points): 4.5 min on 4 vCPUs (Intel Xeon).", "Together these used 8.4 vCPU-hours."]}}